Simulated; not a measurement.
{"formula": "Rb3Cd2MnCl9", "space_group": "P-3m1", "property": "effective masses", "method": {"name": "r²SCAN+U+rVV10 without spin–orbit coupling or phonons, as the bare bands' conductivity masses, averaged over each edge's carriers at 300 K", "program": "The DFT code and BoltzTraP2 26.3.1", "known_error": "We have no test on magnets, whose masses depend strongly on the functional and the U."}, "notes": ["A carrier's mass is the harmonic mean over directions.", "The distance to the next band is the least at one k-point, among the states within 0.1 eV of the edge.", "The masses are averaged over magnetic domains.", "The moments are held in their order, which a real crystal may have lost at 300 K. Another order, even of nearly the same energy, can halve or double a heavy mass.", "These masses can depend strongly on the U, and with the same U two codes differed by a quarter in one of our tests. Real carriers in such a crystal may hop as small polarons, which are left out.", "The remaining notes are on the crystal's structure and ground state.", "In our tests on five chlorides and bromides, the gap in r²SCAN with a U was up to 1.5 eV too narrow.", "r²SCAN+U+rVV10 can choose the wrong magnetic order, or give one to a crystal that really has none."], "structure": {"cell": {"a": 7.249, "c": 8.881}, "sites": [["Rb", "1a", 0, 0, 0], ["Rb", "2d", "1/3", "2/3", 0.3326], ["Cd", "2d", "1/3", "2/3", 0.8285], ["Mn", "1b", 0, 0, 0.5], ["Cl", "3e", 0.5, 0, 0], ["Cl", "6i", 0.1635, 0.8365, 0.6625]], "relaxed_in": "r²SCAN+U+rVV10 (U = 1.7 eV on Mn)", "starting_structure": "a calculated one from the Alexandria database"}, "values": {"electron_mass_mₑ": 0.32, "electron_masses_by_direction_mₑ": {"in the ab plane": 0.32, "along c": 0.34}, "electron_density_of_states_mass_mₑ": 0.32, "effective_density_of_conduction_states_at_300_K_per_cm3": 4.5e+18, "distance_to_the_next_conduction_band_of_its_spin_eV": 1.44, "hole_mass_mₑ": 0.8, "hole_masses_by_direction_mₑ": {"in the ab plane": 0.77, "along c": 0.88}, "hole_density_of_states_mass_mₑ": 1.7, "effective_density_of_valence_states_at_300_K_per_cm3": 5.4e+19, "distance_to_the_next_valence_band_of_its_spin_eV": 0.21}, "ground_state": {"method": "r²SCAN+U+rVV10", "program": "dft", "energy_above_hull_meV_per_atom": 16, "magnetic_order": "antiferromagnetic"}, "notes_on_the_results": {"notes": ["The magnetic cell is twice as large as the crystal's primitive cell. That folds the bands, so the next band can be the same one, brought from another wavevector."]}, "run_times": {"this_property": ["r²SCAN+U+rVV10 single point with band energies, 6 runs (30 atoms, 72 k-points, spin-polarised): from 31 s (bands at 23 k-points) to 3.8 min (bands at 320 k-points) on 16 vCPUs, summing to 14 min.", "BoltzTraP2, band interpolation and Boltzmann transport (30 atoms, 6 bands, 468 irreducible k-points): 9 s on 4 vCPUs (Intel Xeon).", "Together these used 3.9 vCPU-hours."]}}